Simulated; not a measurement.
{"formula": "Rb2InSnBr5", "space_group": "Cmc2_1", "property": "Mössbauer parameters", "of": {"nucleus": "119Sn"}, "method": {"name": "r²SCAN+rVV10", "program": "dft", "known_error": "In our tests its isomer shifts missed 27 measured ones by 0.12 mm/s on average, and its splittings were typically a quarter off, and too large for tin(II)."}, "notes": ["The parameters are for atoms at rest. Velocities are for the γ ray of 23.87 keV. The splitting has the sign of eQVzz, for the excited level's tabulated quadrupole moment Q of −132 mb (Stone, IAEA, INDC(NDS)-0833, 2021).", "The isomer shift is against CaSnO₃ or SnO₂, from the density at the nucleus by a straight line that is fitted to the measured shifts of 27 sites. How well it ranks similar crystals hasn't been tested.", "Spin–orbit coupling is left out, which can move the gradients at and beside In and Sn. In our tests it moved some heavy elements' by next to nothing, and Bi's in Bi₂Se₃ by over half.", "Where the asymmetry is near 1, the signs and Vzz's axis say little.", "The remaining notes are on the crystal's structure and ground state.", "The gap of a halide in r²SCAN+rVV10 is typically 25 to 35% too narrow, by our tests."], "caution": "The crystal's structure or ground state is in some doubt; see the notes after the results.", "values": {"sites": {"Sn": {"isomer_shift_mm_per_s": 4.21, "quadrupole_splitting_mm_per_s": 0.28, "Vzz_1e21_V_per_m2": -3.03, "asymmetry": 0.9, "Vzz_axis": "along b (towards a neighbouring Br)"}}}, "structure": {"cell": {"a": 4.442, "b": 22.558, "c": 12.775}, "sites": [["Rb", "4a", 0, 0.1187, 0], ["Rb", "4a", 0, 0.1217, 0.4267], ["In", "4a", 0, 0.4993, 0.2113], ["Sn", "4a", 0, 0.222, 0.7145], ["Br", "4a", 0, 0.09, 0.7125], ["Br", "4a", 0, 0.2856, 1.0592], ["Br", "4a", 0, 0.2872, 0.3701], ["Br", "4a", 0, 0.3511, 0.714], ["Br", "4a", 0, 0.4993, 0.9513]], "relaxed_in": "r²SCAN+rVV10", "starting_structure": "a calculated one from the Alexandria database"}, "ground_state": {"method": "r²SCAN+rVV10", "program": "dft", "energy_above_hull_meV_per_atom": 70, "magnetic_order": "none"}, "notes_on_the_results": {"notes": ["By Löwdin's projections, Sn's valence shell holds 1.95 s and 1.47 p electrons, of which the p orbital along the axis of Vzz holds 0.51 electrons, and the two across it 0.48 each on average. These counts move charge from anions to cations, so they compare only between sites with like neighbours, and to about 0.03 electron. In our tests an imbalance of under 0.2 electron followed the gradient poorly. In a few test crystals an s electron was worth about +3.6 mm/s of shift, and a p electron −0.4.", "The remaining notes are on the crystal's structure and ground state.", "The crystal's relaxation moved far from the starting structure."]}, "run_times": {"this_property": ["r²SCAN+rVV10 single point with electric field gradients (18 atoms, 81 k-points): 37 s on 16 vCPUs (Intel Xeon).", "r²SCAN+rVV10 single point (18 atoms, 81 k-points): 28 s on 16 vCPUs (Intel Xeon).", "Together these used 17 vCPU-minutes."]}}